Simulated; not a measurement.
{"formula": "Li4Sr3Ge2N6", "space_group": "C2/m", "property": "Seebeck coefficient against doping and temperature", "of": {"carriers": "holes"}, "method": {"name": "Boltzmann equation at a constant relaxation time, on HSE06's bands with spin–orbit coupling, as our own script fitted them to its levels and r²SCAN's", "program": "The DFT code and BoltzTraP2 26.3.1", "known_error": "In our only tests with gaps over 1 eV in r²SCAN, on three oxides and TiCoSb, whose gaps reach 2.2 eV, it fell short of all 14 measured coefficients, typically by a third."}, "notes": ["BoltzTraP2 interpolated the bands from 374 k-points that symmetry leaves distinct, and misses further points near the edges by about 1 meV.", "Each mass is that of one parabolic band with as many holes and the same conductivity or Seebeck coefficient.", "The values without an axis are for grains of all orientations side by side. In so low a symmetry the axes are the conductivity's principal ones, which are found anew at each doping and temperature.", "While one sign of carrier conducts, the coefficient depends on how the relaxation time changes with energy, and not on its length. The second set of values has scattering in proportion to the density of states, which in doped crystals missed measurements by more, nearly always falling short, and sometimes had the wrong sign.", "The highest power factor is sought among the dopings of 10¹⁷ to 10²¹ per cm³ that give the coefficient the carriers' own sign, and leave the Fermi level within 0.5 eV of the gap.", "Doping only moves the Fermi level in the static crystal's bands, which is crude at 10²¹ per cm³. Phonon drag and polarons are left out, and whether the crystal can be so doped or so heated isn't calculated.", "The remaining notes are on the crystal's structure and ground state.", "The gap in r²SCAN is typically 20 to 30% too narrow, by our tests."], "values": {"net_doping_per_cm3": [1e+18, 1e+19, 1e+20, 1e+21], "seebeck_coefficient_microvolt_per_K": {"300 K": [601, 403, 208, 55], "600 K": [680, 481, 285, 113], "900 K": [735, 536, 340, 158]}, "seebeck_coefficient_with_scattering_by_density_of_states_microvolt_per_K": {"300 K": [568, 370, 181, 11], "600 K": [635, 436, 239, 47], "900 K": [677, 478, 280, 87]}, "seebeck_coefficient_by_axis_microvolt_per_K": {"best conducting": {"300 K": [601, 403, 208, 53], "600 K": [675, 477, 280, 102], "900 K": [723, 524, 327, 140]}, "second": {"300 K": [598, 400, 205, 42], "600 K": [666, 468, 271, 89], "900 K": [715, 517, 320, 135]}, "third": {"300 K": [639, 442, 253, 143], "600 K": [808, 610, 415, 236], "900 K": [859, 661, 463, 261]}}, "conductivity_over_relaxation_time_1e18_per_ohm_m_s": {"300 K": [0.028, 0.28, 2.8, 23], "600 K": [0.024, 0.24, 2.4, 19], "900 K": [0.019, 0.19, 1.9, 16]}, "conductivity_over_relaxation_time_by_axis_1e18_per_ohm_m_s": {"best conducting": {"300 K": [0.048, 0.48, 4.8, 39], "600 K": [0.041, 0.41, 4.0, 32], "900 K": [0.031, 0.31, 3.0, 25]}, "second": {"300 K": [0.033, 0.33, 3.3, 25], "600 K": [0.027, 0.27, 2.6, 19], "900 K": [0.02, 0.2, 1.9, 15]}, "third": {"300 K": [0.0025, 0.025, 0.26, 4.5], "600 K": [0.0042, 0.042, 0.44, 6.5], "900 K": [0.0061, 0.061, 0.62, 7.4]}}, "fermi_level_below_the_valence_band_top_eV": {"300 K": [-0.12, -0.06, 0.01, 0.15], "600 K": [-0.29, -0.17, -0.05, 0.12], "900 K": [-0.5, -0.32, -0.13, 0.07]}, "conductivity_mass_in_electron_masses": {"300 K": [1.0, 1.0, 1.0, 1.2], "600 K": [1.2, 1.2, 1.2, 1.5], "900 K": [1.5, 1.5, 1.5, 1.8]}, "seebeck_mass_in_electron_masses": {"300 K": [2.3, 2.3, 2.2, 1.9], "600 K": [2.1, 2.1, 2.1, 2.1], "900 K": [2.2, 2.2, 2.2, 2.2]}, "highest_power_factor_over_relaxation_time_1e10_W_per_m_K2_s": {"300 K": 13, "600 K": 27, "900 K": 39}, "doping_at_that_power_factor_per_cm3": {"300 K": 2e+20, "600 K": 5e+20, "900 K": 8e+20}, "seebeck_coefficient_at_that_power_factor_microvolt_per_K": {"300 K": 159, "600 K": 163, "900 K": 171}, "gap_of_these_bands_eV": 3.39}, "structure": {"cell": {"a": 6.143, "b": 9.991, "c": 6.307, "beta": 91.36}, "sites": [["Li", "8j", 0.1371, 0.3207, 0.8811], ["Sr", "2a", 0, 0, 0], ["Sr", "4h", 0, 0.1901, 0.5], ["Ge", "4i", 0.388, 0, 0.6792], ["N", "4i", 0.3014, 0, 0.3694], ["N", "8j", 0.2039, 0.3441, 0.1982]], "relaxed_in": "r²SCAN", "starting_structure": "a measured one from the Crystallography Open Database"}, "ground_state": {"method": "r²SCAN", "program": "dft", "energy_above_hull_meV_per_atom": 0, "magnetic_order": "none"}, "notes_on_the_results": {"notes": ["The bands are r²SCAN's, corrected by a fit to HSE06's own levels at 40 k-points. Near the edges the fit misses a point that is left out of it by about 3 meV, on average.", "The bands have a gap of 3.39 eV, against a gap of 2.70 eV in r²SCAN with spin–orbit coupling.", "Within 0.3 eV of their top, the valence bands have maxima at a point near k = (0.19, 1, 0.32) (2 valleys), at the zone-boundary point k = (0, 1, 0) (one valley, 0.20 eV lower) and at Γ (one valley, 0.23 eV lower). Here k is in the reciprocal axes of the conventional cell. Valleys with a barrier of under 15 meV between them count as one."]}, "run_times": {"this_property": ["r²SCAN+SOC single point with band energies, 6 runs (15 atoms, 48 k-points): from 10 s (bands at 23 k-points) to 28 s (bands at 121 k-points) on 16 vCPUs, summing to 1.9 min.", "Gaussian-process model of a hybrid's correction to the bands, 3 runs: 2 s each on 4 vCPUs, summing to 6 s.", "HSE06+SOC single point with band energies, 2 runs (15 atoms, 3×3×3 k-mesh, light settings): 75 s (bands at 12 k-points) and 88 s (bands at 18 k-points) on 16 vCPUs (Intel Xeon).", "BoltzTraP2, band interpolation and Boltzmann transport (15 atoms, 9 bands, 374 irreducible k-points): 7 s on 4 vCPUs (AMD EPYC).", "BoltzTraP2, band interpolation and search for valleys (15 atoms, 9 bands, 374 irreducible k-points): 3 s on 4 vCPUs (Intel Xeon).", "Together these used 74 vCPU-minutes."]}}